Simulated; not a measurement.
{"formula": "HfZrAu6", "space_group": "Pmm2", "property": "relaxed structure and formation energy", "method": {"name": "r²SCAN", "program": "our DFT code", "known_error": "On alloys and other crystals with few anions or none in our tests, it missed measured formation enthalpies by 0.05 eV per atom and volumes by 1.5% on average. Its competing phases and elements may have used any of our builds. Put on one zero, their energies agreed within 0.13 meV per atom in nine of ten, but about one magnetic run in fifty ended in another state."}, "notes": ["A learned potential took the relaxation's first steps, and DFT finished it. No distortion of lower symmetry was looked for, except any that an order of spins or orbitals brings, so the crystal may be unstable against one.", "The values with spin–orbit coupling rest on a further run, with no atom moved. All the others leave it out. In our tests on six compounds, our DFT code and VASP differed by 0.01 eV per atom on average in the coupling's effect on the formation energy.", "The hull is built from a list of measured and predicted phases of these elements, in the same method. Most of those were relaxed by a learned potential and then loosely by DFT, which in a few left the potential's cell as it was.", "In our tests the cohesive energies of 22 transition metals missed by 0.4 eV per atom on average, and a compound carries its elements' errors in proportion.", "The states at the Fermi level are averaged over about 0.1 eV.", "A label such as Au1 counts that element's sites, in the structure's order.", "The formation energy is relative to hcp Hf, ω-Zr (lower in r²SCAN than its usual form) and fcc Au.", "Our list of phases has no other structure of this formula, so none was compared."], "structure": {"cell": {"a": 4.831, "b": 6.098, "c": 4.918}, "sites": [["Hf", "1a", 0, 0, 0], ["Zr", "1d", 0.5, 0.5, 0.3217], ["Au", "1b", 0, 0.5, 1.0013], ["Au", "1c", 0.5, 0, 0.3173], ["Au", "2g", 0, 0.2506, 0.4965], ["Au", "2h", 0.5, 0.2452, 0.8247]], "relaxed_in": "r²SCAN", "before_relaxation": {"source": "a calculated one from the Open Quantum Materials Database", "space_group": "Pmm2", "cell": {"a": 4.855, "b": 6.106, "c": 4.956}, "sites": [["Hf", "1a", 0, 0, 0], ["Zr", "1d", 0.5, 0.5, 0.32], ["Au", "1b", 0, 0.5, 0.9995], ["Au", "1c", 0.5, 0, 0.3159], ["Au", "2g", 0, 0.2499, 0.4947], ["Au", "2h", 0.5, 0.2453, 0.8238]]}}, "values": {"formation_energy_eV_per_atom": -0.526, "energy_above_hull_meV_per_atom": 0, "cohesive_energy_eV_per_atom": 4.6, "band_gap_eV": 0.0, "states_at_fermi_level_per_eV_per_atom": 0.46, "unenhanced_sommerfeld_coefficient_mJ_per_K2_per_mol_of_atoms": 1.08, "density_g_per_cm3": 16.64, "volume_Å3_per_atom": 18.11, "magnetic_order": "none", "formation_energy_with_spin_orbit_eV_per_atom": -0.553, "band_gap_with_spin_orbit_eV": 0.0, "states_at_fermi_level_with_spin_orbit_per_eV_per_atom": 0.44, "dimensions_of_bonding": 3, "is_polar": true, "nearest_neighbours_Å": {"Au–Au": 2.85, "Hf–Au": 2.88, "Zr–Au": 2.88}, "neighbours": {"Hf": "12 Au at 2.88 to 3.05 Å [anticuboctahedron]", "Zr": "12 Au at 2.88 to 3.05 Å [anticuboctahedron]", "Au1": "8 Au (2 at 2.87, 2 at 2.91 and 4 at 3.00 Å), 2 Zr at 2.88 Å and 2 Hf at 3.05 Å [anticuboctahedron]", "Au2": "8 Au (2 at 2.85, 2 at 2.91 and 4 at 2.99 Å), 2 Hf at 2.88 Å and 2 Zr at 3.05 Å [anticuboctahedron]", "Au3": "8 Au at 2.87 to 3.06 Å, 2 Hf at 2.88 and 2.91 Å and 2 Zr at 2.98 Å [anticuboctahedron]", "Au4": "8 Au at 2.85 to 3.11 Å, 2 Zr at 2.90 and 2.92 Å and 2 Hf at 2.97 Å [anticuboctahedron]"}, "lowest_mixture_of_other_formulas": [{"formula": "HfAu3", "space_group": "Pmmn", "share_of_atoms": 0.5, "formation_energy_eV_per_atom": -0.505, "structure_is_from": "the Materials Project"}, {"formula": "ZrAu3", "space_group": "Pmmn", "share_of_atoms": 0.5, "formation_energy_eV_per_atom": -0.548, "structure_is_from": "the Materials Project"}], "energy_above_that_mixture_meV_per_atom": 0}, "notes_on_the_results": {"notes": ["No lower state came from starting with parallel or opposed spins."]}, "run_times": {"relaxation_and_ground_state": ["The learned potential PET-MAD, first guess at the structure, which DFT may not use (8 atoms): 11 s on 4 vCPUs (AMD EPYC).", "Our DFT code, r²SCAN single point, 9 runs: from 14 s (8 atoms, 200 k-points, light settings) to 59 s (16 atoms, 100 k-points, spin-polarised, light settings) on 4 vCPUs (AMD EPYC), summing to 3.9 min.", "Our DFT code, r²SCAN single point, 3 runs (16 atoms, spin-polarised, light settings): from 20 s (108 k-points) to 25 s (5×5×5 k-mesh) on 16 vCPUs (AMD EPYC), summing to 69 s.", "Our DFT code, r²SCAN relaxation (8 atoms, 240 k-points, 4 steps): 13 s on 16 vCPUs (AMD EPYC).", "Our DFT code, r²SCAN single point with band energies (8 atoms, 300 k-points, bands at 264 k-points): 21 s on 16 vCPUs (AMD EPYC).", "Our DFT code, r²SCAN single point with density of states (8 atoms, 180 k-points, 1,440-point k-mesh for the density of states): 15 s on 16 vCPUs (AMD EPYC).", "Our DFT code, r²SCAN+SOC single point with density of states (8 atoms, 180 k-points, 1,440-point k-mesh for the density of states): 53 s on 16 vCPUs (AMD EPYC).", "Together these used 62 vCPU-minutes."]}}